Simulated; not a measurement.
{"material": "amorphous MgAl₂O₄", "defect": "Te in place of Al", "method": "These results are calculated by density functional theory, in the hybrid HSE06 unless a key names another functional. The film is modelled by 6 periodic cells, with no surface, which were chosen from 8 for a low energy and a wide gap. First the learned potential PET-MAD-S 1.6 quenched them from the melt at about 60 K/ps, with springs to keep hot anions from pairing. r²SCAN then aged each by keeping whichever of over 100 local disturbances lowered it, and r²SCAN+rVV10 relaxed it to zero stress. Plain r²SCAN then relaxed its atoms once more. Each site is a random Al atom of a cell. The film only relaxes about the defect, and isn't melted or annealed with it, so an impurity that was there during growth may be bonded otherwise. Our plane-wave PAW DFT code relaxed each charge at fixed volume and spin, first in r²SCAN (500 eV) from distorted starts and from the neighbouring charges' structures, and then in HSE06 (450 eV) from the best of those, at the k-point (¼, ¼, ¼), with Γ too for the band edges. Spin–orbit coupling and zero-point motion are left out. Charged cells have Kumagai and Oba's correction, and vertical levels that of Gake et al., both in our own code, with the film's dielectric constants from perturbation theory in r²SCAN, at Γ in one to three of its cells.", "known_error": "In our tests, mostly on vacancies, H and main-group guests in oxides and nitrides, a site's thermodynamic level in HSE06 moved by 0.05 eV in VASP at the same structures (root mean square), by 0.2 in a cell four times as large, and by 0.2 with 60% more starts, which moved a mean of six sites by 0.1. Most hardly moved, and a few by 1 eV or more. Those starts moved HSE06's vertical levels by 0.4 eV, and formation energies in both HSE06 and r²SCAN by 0.2, apart from two sites in Si₃N₄. Where we compared them, HSE06's gaps of such cells lay from about 1.5 eV under measured ones (SiO₂ and AlN) to about 1 over (Nb₂O₅), so whether a level near an edge is in a real film's gap isn't settled.", "check_against_measurements": "In HSE06, eleven vertical levels in amorphous oxides were 0.9 eV from measured absorption, photoemission and detrapping energies (root mean square), which misses our bar of 0.6, though an absorption also has the attraction that these leave out. The error in a change was 1.2 eV, against 2.1 for predicting none. HSE06's thermodynamic levels in two silicate glasses failed against redox potentials in melts: under 80% of pairs were in order, and changes were worse than predicting none. A melt compensates each charge and these cells don't, and the errors follow the defect's charge, by about 1 eV for each unit.", "definitions": "A level is the Fermi level at which two relaxed charges are equal in energy, whatever barrier lies between them. A vertical level keeps the atoms of its first charge, and has no attraction between electron and hole. Each method's edges are its own highest filled and lowest empty levels of the same cell with nothing added. They can be tail states, and they and the film's own traps can lie on the miscoordinated atoms that a fast quench leaves. U is the level at which a charge gains an electron less that at which it loses one. It is given only at sites where every carrier is on or beside the defect, and the spin on the Te changes in both steps with no bond between anions made or broken, so its mean needn't be the difference of the mean levels. A carrier counts as spread if under about half of it lies in a sphere of 15 atoms' volume. So small a cell can't hold a shallow, hydrogen-like state. A state with no unpaired electron is spin-restricted. Each method has its own state of each charge, which is the lowest that it found, except that one with a spread carrier has to be 0.7 eV lower to count, and one with a carrier trapped elsewhere 0.5 eV. Charges that weren't tried can be lower, as the film itself can trap further carriers. A bond is any contact within 0.45 Å of the covalent radii's sum that no third atom bridges at over 80°. Formation energies have the Fermi level at the method's own valence edge, and exchange atoms with trigonal Te and fcc Al. They leave out what the glass itself gained, where undoing the defect shows a gain. If the Te held all the change, its formal valence would be the charge plus 3. An atom's spin or share is that in its Voronoi cell.", "charges_tried": ["+3", "+2", "+1", "0"], "site": "1 of 6", "place_angstrom": [1.56, 2.87, 6.96], "bonds_of_the_Al_that_was_there_in_r2scan": "O at 1.78, O at 1.79, O at 1.85, O at 1.85, O at 2.09 Å", "the_host_cells_atoms_by_number_of_bonds_in_r2scan": {"Al": {"4": 15, "5": 14, "6": 1}, "Mg": {"4": 8, "5": 6, "6": 1}, "O": {"2": 1, "3": 34, "4": 25}}, "structure_before_relaxing_made_from_the_r2scan_host": {"lattice_angstrom": [[10.447, 0.019, -0.04], [0.021, 10.266, 0.181], [-0.04, 0.179, 10.483]], "positions_angstrom": {"Al1": [1.26, 9.81, 3.85], "Al2": [0.5, 5.47, 6.06], "Al3": [0.88, 9.59, 0.73], "Al4": [9.5, 1.02, 5.87], "Al5": [7.28, 7.59, 9.92], "Al6": [8.82, 6.41, 8.09], "Al7": [5.81, 3.59, 3.94], "Al8": [3.01, 1.25, 1.59], "Al9": [2.69, 9.31, 6.82], "Al10": [2.61, 4.46, 4.42], "Al11": [8.78, 2.96, 1.05], "Al12": [8.59, 1.31, 3.38], "Al13": [6.08, 1.05, 8.55], "Al14": [-0.02, 8.35, 6.32], "Al15": [10.11, 1.51, 8.99], "Al16": [6.67, 5.59, 6.21], "Al17": [2.53, 4.34, 1.5], "Al18": [4.44, 6.99, 9.82], "Al19": [10.18, 4.74, 2.85], "Al20": [4.85, 5.85, 2.76], "Al21": [2.59, 7.57, 1.63], "Al22": [6.97, 7.8, 2.28], "Al23": [10.04, 7.88, 3.13], "Al24": [8.16, 9.79, 7.99], "Al25": [4.93, 3.29, 6.98], "Al26": [8.31, 9.95, 0.69], "Al27": [6.52, 5.01, 0.51], "Al28": [3.02, 1.26, 8.93], "Al29": [5.95, 0.3, 2.87], "Mg30": [8.68, 3.75, 5.47], "Mg31": [3.55, 6.3, 6.71], "Mg32": [9.9, 6.55, 0.6], "Mg33": [7.75, 8.5, 5.01], "Mg34": [5.0, 9.57, 0.45], "Mg35": [0.29, 4.43, 9.39], "Mg36": [1.4, 7.34, 9.02], "Mg37": [5.56, 8.5, 7.25], "Mg38": [3.33, 4.59, 9.17], "Mg39": [4.09, 8.54, 4.29], "Mg40": [5.49, 2.54, 1.22], "Mg41": [0.75, 2.35, 4.04], "Mg42": [7.63, 3.83, 8.84], "Mg43": [6.4, 1.0, 5.35], "Mg44": [3.48, 1.31, 4.71], "O45": [8.1, 4.94, 7.19], "O46": [8.33, 7.61, 3.38], "O47": [6.29, 2.11, 3.04], "O48": [1.29, 7.9, 0.38], "O49": [3.16, 6.56, 8.63], "O50": [5.9, 4.55, 2.19], "O51": [6.51, 10.25, 7.29], "O52": [3.9, 7.97, 0.52], "O53": [0.26, 6.43, 2.46], "O54": [2.41, 2.96, 5.32], "O55": [3.41, 2.98, 7.92], "O56": [8.26, 8.09, 8.47], "O57": [1.31, 1.8, 8.44], "O58": [5.7, 8.05, 9.17], "O59": [10.15, 0.65, 4.17], "O60": [3.54, 2.92, 1.36], "O61": [8.13, 1.91, 5.16], "O62": [8.53, 8.11, 0.65], "O63": [0.98, 4.48, 7.48], "O64": [10.07, 4.85, 4.65], "O65": [2.24, 0.46, 0.18], "O66": [4.96, 10.26, 4.51], "O67": [8.47, 1.17, 1.51], "O68": [6.98, 4.56, 4.82], "O69": [6.47, 6.74, 0.97], "O70": [3.47, 0.06, 7.75], "O71": [7.61, 5.84, 9.54], "O72": [6.65, 9.45, 1.67], "O73": [9.95, 10.44, 10.28], "O74": [6.72, 7.32, 6.18], "O75": [9.02, 9.45, 6.33], "O76": [9.4, 4.67, 1.2], "O77": [1.54, 4.07, 2.99], "O78": [4.29, 4.69, 4.03], "O79": [7.11, 3.31, 0.3], "O80": [9.12, 1.01, 7.67], "O81": [9.45, 2.94, 2.91], "O82": [1.84, 4.65, 10.42], "O83": [4.72, 1.17, 9.65], "O84": [0.08, 2.43, 6.05], "O85": [3.9, 8.13, 6.25], "O86": [7.34, 0.18, 9.45], "O87": [1.24, 8.59, 7.5], "O88": [9.44, 2.98, 9.72], "O89": [2.2, 10.16, 5.4], "O90": [4.61, 0.6, 1.73], "O91": [6.28, 2.67, 7.94], "O92": [7.46, 10.18, 4.02], "O93": [10.21, 6.29, 9.2], "O94": [5.47, 7.4, 3.31], "O95": [2.14, 5.79, 5.45], "O96": [2.59, 8.63, 3.02], "O97": [5.09, 2.52, 5.4], "O98": [3.23, 5.92, 1.98], "O99": [0.41, 8.31, 4.65], "O100": [2.06, 1.15, 3.04], "O101": [4.9, 5.28, 10.12], "O102": [0.18, 9.35, 2.34], "O103": [5.09, 5.05, 6.88], "O104": [9.89, 6.76, 6.63], "Te105": [1.56, 2.87, 6.96]}}, "gap_in_hse06_ev": 5.34, "gap_in_r2scan_ev": 4.27, "levels": [{"charges": "+3/+2", "above_valence_edge_in_hse06_ev": 1.44, "below_conduction_edge_in_hse06_ev": 3.9, "above_valence_edge_in_r2scan_ev": 0.43}, {"charges": "+2/+1", "above_valence_edge_in_hse06_ev": 0.97, "below_conduction_edge_in_hse06_ev": 4.37, "above_valence_edge_in_r2scan_ev": 0.2}, {"charges": "+1/0", "above_valence_edge_in_hse06_ev": 3.95, "below_conduction_edge_in_hse06_ev": 1.39, "above_valence_edge_in_r2scan_ev": 3.01}, {"charges": "+3/+1", "above_valence_edge_in_hse06_ev": 1.2, "below_conduction_edge_in_hse06_ev": 4.14, "above_valence_edge_in_r2scan_ev": 0.31}], "vertical_levels": [{"from_charge": "+3", "to_charge": "+2", "above_valence_edge_in_hse06_ev": 3.6, "below_conduction_edge_in_hse06_ev": 1.74}, {"from_charge": "+2", "to_charge": "+3", "above_valence_edge_in_hse06_ev": -0.56, "below_conduction_edge_in_hse06_ev": 5.9, "notes_on_hse06": ["Here it lies within the valence band."]}, {"from_charge": "+2", "to_charge": "+1", "above_valence_edge_in_hse06_ev": 2.6, "below_conduction_edge_in_hse06_ev": 2.74}, {"from_charge": "+1", "to_charge": "+2", "above_valence_edge_in_hse06_ev": -0.35, "below_conduction_edge_in_hse06_ev": 5.69, "notes_on_hse06": ["Here it lies within the valence band."]}, {"from_charge": "+1", "to_charge": "0", "above_valence_edge_in_hse06_ev": 5.88, "below_conduction_edge_in_hse06_ev": -0.54, "notes_on_hse06": ["Here it lies within the conduction band."]}, {"from_charge": "0", "to_charge": "+1", "above_valence_edge_in_hse06_ev": 2.12, "below_conduction_edge_in_hse06_ev": 3.22}], "u_by_charge_in_hse06_ev": {"+2": -0.47, "+1": 2.98}, "states_in_hse06": [{"charge": "+3", "unpaired_electrons": 0, "lowest_of_the_charges_tried_at_fermi_levels": "below 1.20 eV", "formation_energy_in_r2scan_ev": 4.55, "correction_included_in_hse06_ev": 2.7, "bonds_of_the_added_Te": "O at 1.81, O at 1.88, O at 1.92, O at 1.92, O at 1.95, O at 2.06 Å", "unpaired_electrons_tried_in_either_method": [0, 2], "starts": {"HSE06": 2, "r²SCAN": 14}, "largest_force_ev_per_angstrom": 0.013, "relaxed_positions_of_atoms_that_moved_over_0.15_angstrom": {"Al4": [9.48, 0.87, 5.84], "Al9": [2.59, 9.43, 6.72], "Al15": [9.96, 1.51, 9.07], "Al28": [2.84, 1.0, 9.13], "Mg34": [5.12, 9.46, 0.39], "Mg35": [0.11, 4.42, 9.81], "Mg40": [5.48, 2.68, 1.34], "Mg41": [0.73, 2.3, 3.88], "Mg44": [3.53, 1.29, 4.56], "O53": [0.12, 6.37, 2.53], "O55": [3.42, 3.22, 7.87], "O57": [1.26, 2.02, 8.81], "O63": [0.92, 4.24, 7.4], "O64": [10.18, 4.6, 4.69], "O65": [2.23, 0.31, 0.23], "O70": [2.73, 0.81, 7.32], "O76": [9.6, 4.54, 1.08], "O83": [4.54, 0.66, 9.25], "O84": [0.39, 1.98, 6.07], "O85": [3.93, 8.33, 6.42], "O88": [9.27, 2.96, 9.7], "O89": [2.31, 10.06, 5.18], "O90": [4.74, 0.69, 1.52], "O91": [6.18, 2.68, 8.06], "Te105": [1.79, 2.62, 7.04]}}, {"charge": "+2", "unpaired_electrons": 1, "carriers": "on or beside the defect", "formation_energy_in_r2scan_ev": 4.98, "correction_included_in_hse06_ev": 1.28, "bonds_of_the_added_Te": "O at 1.89, O at 1.90, O at 1.99, O at 2.03, O at 2.03 Å", "atoms_with_most_spin": [{"atom": "Te105", "spin": 0.3}, {"atom": "O84", "spin": 0.15, "from_the_added_atom_angstrom": 1.9, "bonds": "Al at 1.81, Te at 1.90, Mg at 2.27, Mg at 2.44 Å"}, {"atom": "O57", "spin": 0.13, "from_the_added_atom_angstrom": 2.0, "bonds": "Al at 1.82, Al at 1.92, Te at 2.03 Å"}, {"atom": "O55", "spin": 0.12, "from_the_added_atom_angstrom": 2.0, "bonds": "Al at 1.81, Mg at 1.98, Te at 2.03 Å"}], "unpaired_electrons_tried_in_either_method": [1], "starts": {"HSE06": 1, "r²SCAN": 10}, "largest_force_ev_per_angstrom": 0.028, "relaxed_positions_of_atoms_that_moved_over_0.15_angstrom": {"Al10": [2.59, 4.58, 4.3], "Al28": [2.93, 1.01, 9.17], "Mg35": [0.13, 4.43, 9.8], "Mg41": [0.72, 2.35, 3.87], "O54": [2.39, 3.0, 5.12], "O55": [3.46, 3.2, 7.86], "O57": [1.31, 1.97, 8.83], "O65": [2.26, 0.32, 0.27], "O70": [3.08, 0.36, 7.59], "O76": [9.58, 4.56, 1.07], "O80": [9.26, 0.91, 7.66], "O83": [4.66, 0.94, 9.54], "Te105": [1.73, 2.66, 6.97]}}, {"charge": "+1", "unpaired_electrons": 0, "carriers": "on or beside the defect", "lowest_of_the_charges_tried_at_fermi_levels": "above 1.20 eV and below 3.95 eV", "formation_energy_in_r2scan_ev": 5.17, "correction_included_in_hse06_ev": 0.43, "bonds_of_the_added_Te": "O at 1.90, O at 1.91, O at 2.07, O at 2.09, O at 2.37 Å", "unpaired_electrons_tried_in_either_method": [0, 2], "starts": {"HSE06": 2, "r²SCAN": 19}, "largest_force_ev_per_angstrom": 0.03, "relaxed_positions_of_atoms_that_moved_over_0.15_angstrom": {"Al10": [2.58, 4.6, 4.2], "Al28": [3.08, 1.25, 9.07], "Mg35": [0.18, 4.38, 9.77], "Mg41": [0.71, 2.38, 3.78], "O54": [2.3, 3.03, 4.95], "O55": [3.6, 2.96, 8.13], "O57": [1.28, 2.01, 8.83], "O63": [1.17, 4.37, 7.31], "O70": [3.28, 0.11, 7.8], "O76": [9.59, 4.56, 1.03], "O77": [1.5, 4.11, 2.8], "O80": [9.31, 0.86, 7.65], "O82": [1.9, 4.81, 10.35], "O84": [-0.08, 2.5, 6.07], "O88": [9.3, 2.93, 9.7], "Te105": [1.65, 2.58, 6.85]}}, {"charge": "0", "unpaired_electrons": 1, "carriers": "on or beside the defect", "lowest_of_the_charges_tried_at_fermi_levels": "above 3.95 eV", "formation_energy_in_r2scan_ev": 8.18, "bonds_of_the_added_Te": "O at 1.95, O at 2.08, O at 2.13, O at 2.20 Å", "atoms_with_most_spin": [{"atom": "Te105", "spin": 0.5}, {"atom": "O63", "spin": 0.15, "from_the_added_atom_angstrom": 2.1, "bonds": "Al at 1.79, Mg at 1.97, Te at 2.08 Å"}], "unpaired_electrons_tried_in_either_method": [1], "starts": {"HSE06": 1, "r²SCAN": 18}, "largest_force_ev_per_angstrom": 0.05, "relaxed_positions_of_atoms_that_moved_over_0.15_angstrom": {"Al10": [2.54, 4.53, 4.23], "Al25": [5.04, 3.28, 7.12], "Mg38": [3.44, 4.6, 9.27], "Mg40": [5.45, 2.65, 1.34], "Mg41": [0.74, 2.3, 3.74], "O54": [2.38, 2.87, 4.76], "O55": [3.75, 2.95, 8.31], "O57": [1.31, 2.15, 8.86], "O63": [0.6, 4.4, 7.38], "O64": [9.93, 4.93, 4.57], "O65": [2.35, 0.36, 0.16], "O70": [3.27, 0.17, 7.72], "O76": [9.11, 4.74, 1.28], "O77": [1.4, 4.13, 2.83], "O80": [9.36, 0.98, 7.64], "O82": [1.84, 4.82, 10.36], "O83": [4.82, 0.96, 9.62], "O84": [0.02, 2.53, 5.82], "O86": [7.51, 0.21, 9.42], "O91": [6.46, 2.62, 7.95], "O100": [2.0, 1.02, 2.88], "Te105": [1.7, 2.74, 6.78]}}]}